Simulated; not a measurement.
{"formula": "TiAsSe4", "space_group": "C2/m", "property": "relaxed structure and formation energy", "method": {"name": "r²SCAN+rVV10", "program": "dft", "known_error": "On layered crystals in our tests, it missed measured formation enthalpies by 0.08 eV per atom and volumes by 1.9% on average. Its competing phases and elements may have used any of our builds. Put on one zero, their energies agreed within 0.13 meV per atom in nine of ten, but about one magnetic run in fifty ended in another state."}, "notes": ["A learned potential took the relaxation's first steps, and DFT finished it. No distortion of lower symmetry was looked for, except any that an order of spins or orbitals brings, so the crystal may be unstable against one.", "The hull is built from a list of measured and predicted phases of these elements, in the same method. Most of those were relaxed by a learned potential and then loosely by DFT, which in a few left the potential's cell as it was.", "In our tests the cohesive energies of 22 transition metals missed by 0.4 eV per atom on average, and a compound carries its elements' errors in proportion.", "The states at the Fermi level are averaged over about 0.1 eV.", "A label such as Se1 counts that element's sites, in the structure's order.", "The formation energy is relative to ω-Ti (lower in r²SCAN+rVV10 than its usual form), grey As and trigonal Se.", "Our list of phases has no other structure of this formula, so none was compared."], "structure": {"cell": {"a": 13.733, "b": 3.512, "c": 6.466, "beta": 118.11}, "sites": [["Ti", "2a", 0, 0, 0], ["As", "2d", 0, 0.5, 0.5], ["Se", "4i", 0.1258, 0, 0.4461], ["Se", "4i", 0.3768, 0, 0.0445]], "relaxed_in": "r²SCAN+rVV10", "before_relaxation": {"source": "a calculated one from the Alexandria database", "space_group": "C2/m", "cell": {"a": 14.818, "b": 3.506, "c": 6.546, "beta": 115.73}, "sites": [["Ti", "2a", 0, 0, 0], ["As", "2d", 0, 0.5, 0.5], ["Se", "4i", 0.115, 0, 0.4283], ["Se", "4i", 0.3862, 0, 0.0558]]}}, "values": {"formation_energy_eV_per_atom": -0.636, "energy_above_hull_meV_per_atom": 73, "cohesive_energy_eV_per_atom": 3.77, "band_gap_eV": 0.0, "states_at_fermi_level_per_eV_per_atom": 0.46, "unenhanced_sommerfeld_coefficient_mJ_per_K2_per_mol_of_atoms": 1.09, "density_g_per_cm3": 5.3, "volume_Å3_per_atom": 22.92, "magnetic_order": "none", "dimensions_of_bonding": 2, "is_polar": false, "nearest_neighbours_Å": {"Ti–Se": 2.55, "As–Se": 2.6}, "neighbours": {"Ti": "6 Se (4 at 2.55 and 2 at 2.57 Å) [TiSe₆ octahedron]", "As": "6 Se (4 at 2.60 and 2 at 2.62 Å) [AsSe₆ octahedron, angles 85 to 95°]", "Se1": "1 Ti at 2.57 Å and 2 As at 2.60 Å", "Se2": "2 Ti at 2.55 Å and 1 As at 2.62 Å"}, "shortest_distances_of_other_pairs_Å": {"Ti–Ti": 3.51}, "lowest_mixture_of_other_formulas": [{"formula": "TiSe2", "space_group": "P-3m1", "share_of_atoms": 0.5, "formation_energy_eV_per_atom": -1.304, "structure_is_from": "the Materials Project"}, {"formula": "As2Se3", "space_group": "P2_1/c", "share_of_atoms": 0.417, "formation_energy_eV_per_atom": -0.137, "structure_is_from": "the Materials Project"}, {"formula": "Se", "share_of_atoms": 0.083}], "energy_above_that_mixture_meV_per_atom": 73}, "notes_on_the_results": {"notes": ["Through its 6 Se, Ti shares edges with 2 Ti and 4 As. Through its 6 Se, As shares edges with 4 Ti and 2 As.", "The strongest bonds, judged by their lengths, form layers, and the shortest contact between those is Se–Se at 3.60 Å.", "No lower state came from starting with parallel spins."]}, "run_times": {"relaxation_and_ground_state": ["The learned potential PET-MAD, first guess at the structure, which DFT may not use (6 atoms): 13 s on 4 vCPUs (AMD EPYC).", "r²SCAN+rVV10 single point, 2 runs (6 atoms): 9 s (60 k-points, spin-polarised) and 11 s (240 k-points, light settings) on 4 vCPUs (AMD EPYC).", "r²SCAN+rVV10 single point, 2 runs (6 atoms, 240 k-points, spin-polarised, light settings): 7 s each on 16 vCPUs (AMD EPYC).", "r²SCAN+rVV10 relaxation, 2 runs (6 atoms): 12 s (288 k-points, 8 steps) and 34 s (648 k-points, 7 steps) on 16 vCPUs.", "r²SCAN+rVV10 single point with band energies (6 atoms, 384 k-points, bands at 414 k-points): 13 s on 16 vCPUs (AMD EPYC).", "Together these used 22 vCPU-minutes."]}}